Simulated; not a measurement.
{"formula": "CaSc3Ag4", "space_group": "P4/mmm", "property": "plasma frequency and Fermi velocity", "method": {"name": "r²SCAN", "program": "The DFT code and BoltzTraP2 26.3.1", "known_error": "In our tests on 28 metals, its plasma frequencies missed the measured ones by 13% in the median and were mostly too high, most of all in the magnets Fe and FeSn, at 1.7 and 2.6 times the measured."}, "notes": ["BoltzTraP2 interpolated the bands from 770 irreducible k-points. The sums over the Fermi surface are at 300 K, without spin–orbit coupling. The plasma frequency is Drude's, unscreened. All electrons are taken to have one mean free path λ, which isn't calculated. Correlations that make electrons heavier are left out."], "values": {"plasma_frequency_eV": 4.85, "rms_fermi_velocity_1e5_m_per_s": 5.09, "resistivity_times_mean_free_path_1e-16_ohm_m2": 11.1, "lowest_plasma_frequency_eV": 4.81, "highest_plasma_frequency_eV": 4.87, "resistivity_times_mean_free_path_along_best_axis_1e-16_ohm_m2": 10.9, "resistivity_times_mean_free_path_along_worst_axis_1e-16_ohm_m2": 11.3}, "structure": {"cell": {"a": 4.903, "c": 6.973}, "sites": [["Ca", "1a", 0, 0, 0], ["Sc", "1b", 0, 0, 0.5], ["Sc", "1c", 0.5, 0.5, 0], ["Sc", "1d", 0.5, 0.5, 0.5], ["Ag", "4i", 0, 0.5, 0.2692]], "relaxed_in": "r²SCAN", "starting_structure": "a calculated one from the Alexandria database"}, "ground_state": {"method": "r²SCAN", "program": "dft", "energy_above_hull_meV_per_atom": 37, "magnetic_order": "none"}, "notes_on_the_results": {"notes": ["The plasma frequency is 4.87 eV in the ab plane and 4.81 along c, with a root mean square of 4.85. On their own k-mesh, these sums have 0.73 states per eV and atom at the Fermi level.", "The resistivity times λ is 11.3 × 10⁻¹⁶ Ω m² in the ab plane and 10.9 along c, with a harmonic mean of 11.1."]}, "run_times": {"this_property": ["r²SCAN single point with band energies, 2 runs (8 atoms, 256 k-points): 15 s (bands at 60 k-points) and 16 s (bands at 126 k-points) on 4 vCPUs (AMD EPYC).", "r²SCAN single point with band energies, 5 runs (8 atoms, 256 k-points): from 6 s (bands at 308 k-points) to 17 s (bands at 770 k-points) on 16 vCPUs (AMD EPYC), summing to 55 s.", "BoltzTraP2, band interpolation and Boltzmann transport, 4 runs (8 atoms): from 5 s (6 bands, 60 irreducible k-points) to 11 s (7 bands, 770 irreducible k-points) on 4 vCPUs (AMD EPYC), summing to 29 s.", "Together these used 19 vCPU-minutes."]}}